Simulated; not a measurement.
{"formula": "Pd6PtAu2", "space_group": "C2/m", "property": "magnetic ground state among collinear orders", "method": {"name": "r²SCAN", "program": "dft", "known_error": "On metals with no moment on V to Ni or in an f shell in our tests, it told rightly whether a magnet has a net moment or is an antiferromagnet in 4 of 7, gave moments to 7 of 18 that have no magnetic order, and made weak magnets' moments several times too large. Its competing phases and elements may have used any of our builds. Put on one zero, their energies agreed within 0.13 meV per atom in nine of ten, but about one magnetic run in fifty ended in another state."}, "notes": ["The moments are spins alone, and a site's is that within a sphere whose radius is about 0.4 of its atom's shortest bond.", "A label such as Pd1 counts that element's sites, in the structure's order.", "The values with spin–orbit coupling rest on a further run, with no atom moved and the spins started along c. All the others leave it out."], "caution": "Some of these results are doubtful; see the notes after them.", "structure": {"cell": {"a": 8.869, "b": 3.957, "c": 8.415, "beta": 108.75}, "sites": [["Pd", "4i", 0.0032, 0, 0.6722], ["Pd", "4i", 0.3302, 0, 0.1076], ["Pd", "4i", 0.3391, 0, 0.7843], ["Pt", "2a", 0, 0, 0], ["Au", "4i", 0.3325, 0, 0.4416]], "relaxed_in": "r²SCAN", "starting_structure": "a calculated one from the Alexandria database"}, "values": {"magnetic_order": "ferromagnetic", "kind_of_order_is_decided_in_this_method": false, "net_moment_μB_per_formula_unit": 2.2, "magnetisation_T": 0.18, "site_moments_μB": {"Pd1": 0.2, "Pd2": 0.37, "Pd3": 0.29, "Pt": 0.51, "Au": 0.03}, "spin_polarisation_at_fermi_level_percent": -53, "with_spin_orbit": {"sizes_of_spin_moments_μB": {"Pd": 0.0, "Pt": 0.0}, "net_spin_moment_μB_per_formula_unit": 0.0}, "without_it_on_the_same_k_points": {"sizes_of_spin_moments_μB": {"Pd": {"from": 0.2, "to": 0.37}, "Pt": 0.52}, "net_spin_moment_μB_per_formula_unit": 2.21}, "list_of_orders": [{"order": "parallel spins", "energy_meV_per_magnetic_atom": 0}, {"order": "spins opposed in all of the Pd3–Pd3 pairs at 4.94 Å (0.3 μB on only 2/3 of the Pd)", "energy_meV_per_magnetic_atom": 1.4}, {"order": "no moments", "energy_meV_per_magnetic_atom": 5.1}]}, "ground_state": {"method": "r²SCAN", "program": "dft", "energy_above_hull_meV_per_atom": 16}, "notes_on_the_results": {"notes": ["By their coarse meshes of k-points, the list's energies can be several meV off.", "The polarisation is averaged over about 0.1 eV, and is negative since it favours the minority spin.", "The magnetic order is undecided, since the lowest states are too close to rank with confidence. One of them has opposed spins and no net moment, and the values are for another. DFT often gives a metal weak moments that the real one lacks, so this one's may not be real.", "This is the lowest state found from 48 collinear starts. The list's distances and energies, per magnetic atom, are from rougher runs with fewer k-points, on the structure relaxed from parallel spins. With the two compared states relaxed and with the full k-points, the best other state lies 1.6 meV per magnetic atom higher. The atoms that count as magnetic here are 2/3 of the Pd and all of the Pt.", "Its states at the Fermi level have no value with spin–orbit coupling, since the ground state and the further runs with it and without it don't all have the same net moment, which may or may not be the coupling's doing.", "The moments vanish in a run with spin–orbit coupling, so the magnetic order that is given may exist only without it."]}}